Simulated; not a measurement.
{"formula": "C4H5FO2", "space_group": "P2_1/c", "property": "lattice thermal conductivity", "of": {"temperature_K": 300}, "method": {"name": "the phonons' Boltzmann equation with three-phonon, four-phonon and isotope scattering, and wave-like tunnelling between branches, on forces from r²SCAN+rVV10", "program": "The DFT code, phono3py 4.13 and FourPhonon 1.3, with our own scripts for the force constants", "known_error": "In our tests near 300 K, some in PBEsol, crystals that were too anharmonic for this method or had imaginary modes came out at 0.3 to 4 times the measured value."}, "notes": ["An element's sites are numbered in the order in which the structure lists them.", "Wavevectors q are in the reciprocal axes of the conventional cell.", "The remaining notes are on the crystal's structure and ground state.", "In a crystal of molecules, the gap in r²SCAN+rVV10 was typically 35 to 45% narrower than by G₀W₀ in our tests."], "caution": "Some of these results are doubtful; see the notes after them.", "values": {"conductivity_W_per_m_K": null}, "structure": {"cell": {"a": 5.018, "b": 9.771, "c": 9.727, "beta": 112.7}, "sites": [["C", "4e", 0.02, 0.0147, 0.2453], ["C", "4e", 0.2365, 0.1069, 0.2444], ["C", "4e", 0.3526, 0.736, 0.6175], ["C", "4e", 0.4124, 0.169, 0.374], ["H", "4e", 0.1539, 0.7331, 0.0262], ["H", "4e", 0.2304, 0.0844, 0.4909], ["H", "4e", 0.2658, 0.1271, 0.1421], ["H", "4e", 0.3217, 0.7334, 0.7222], ["H", "4e", 0.406, 0.6332, 0.5925], ["O", "4e", 0.0414, 0.0216, 0.6514], ["O", "4e", 0.3878, 0.1496, 0.5033], ["F", "4e", 0.1375, 0.0392, 0.8921]], "relaxed_in": "r²SCAN+rVV10", "starting_structure": "a measured one from the Crystallography Open Database"}, "ground_state": {"method": "r²SCAN+rVV10", "program": "dft", "energy_above_hull_meV_per_atom": 218, "magnetic_order": "none"}, "notes_on_the_results": {"notes": ["The conductivity isn't settled, since the calculation gives its phonons a mean width of 66.1% of their frequencies, counting none as over 100%, which is too wide for the method, whose limit is 8%. That width may be the method's error, since the crystal has stiff bonds, with phonons up to 3401 cm⁻¹, and where such bonds swing, as in a molecular ion, this method can overstate four-phonon scattering. Without four-phonon scattering, whose calculated rates are unsure once they are so high, the mean width would be 6.4%. The fitted force constants give no imaginary phonon.", "Much of the heat would pass by tunnelling between modes, which this method overestimates in a crystal of weakly bound layers, chains or molecules. The solution itself came to 3.59 W/(m K), as a mean over directions. That and the figures below may be far off, and count as no values. In our tests, crystals that were too anharmonic mostly came out at 0.4 to 0.9 times their measured conductivities, but CuI at 4 times. The force constants were fitted to the forces in 70 randomly displaced supercells, with Born charges found by perturbation theory with r²SCAN.", "By direction, the solution came to 3.06 W/(m K) along a, 2.49 along b and 5.67 along c, and its principal values are 2.49, 2.63 and 5.67. The lowest lies along b. The lowest isn't settled, since much of it is tunnelling between modes, which this method overestimates across weakly bound layers or chains. The middle principal value, 2.63, may be too high, since 98% of it is tunnelling between modes, which this method overestimates across weakly bound chains or molecules.", "The heat capacity is 1.88 MJ/(m³ K). In displacements as large as classical thermal motion's, the cubic forces are 13% of the harmonic ones. The strongest bonds set that figure, which says little of a loosely held atom. Over all the modes, most of which carry little heat, the phonons' widths are on average 66.1% of their frequencies, and would be 6.4% without four-phonon scattering. Four-phonon collisions make 68% of the scattering of those that carry the heat.", "Half of the heat is carried by phonons below 30 cm⁻¹, and nine tenths below 92, in a spectrum that reaches 3401 and whose widest gap runs from 1765 to 3047. Half is carried by free paths of over 0.67 nm, in modes that hold 0.48% of the heat capacity. Half is carried by phonons that are faster than 1.8 km/s, and half by those that live longer than 0.59 ps. These medians follow whichever modes still carry the heat, so more scattering can raise them.", "By frequency, in steps of 100 cm⁻¹ from zero, the shares of the heat are 93, 1, 0, 0, 1 and 1%, with 5% above 600. By branch, counted from the lowest at each wavevector, the first 6 carry 42, 21, 10, 2, 2 and 2%, and the other 138 together 21%.", "These are the 8 modes with the largest shares of the heat on this mesh of 63 wavevectors, each with its number of equivalent wavevectors, its frequency, speed and lifetime, and their joint share: branch 1 at q = (1/7, 0, −1/3), ×2, 24 cm⁻¹, 2.5 km/s, 1.8 ps, 19.2%; branch 2 at q = (1/7, 0, 0), ×2, 29 cm⁻¹, 2.6 km/s, 0.77 ps, 7.4%; branch 1 at q = (1/7, 0, 0), ×2, 16 cm⁻¹, 1.8 km/s, 1.6 ps, 7.2%; branch 3 at q = (0, 1/3, 0), ×2, 34 cm⁻¹, 1.9 km/s, 0.76 ps, 5.0%; branch 2 at q = (0, 0, 1/3), ×2, 24 cm⁻¹, 2.1 km/s, 0.59 ps, 4.8%; branch 1 at q = (2/7, 0, −1/3), ×2, 40 cm⁻¹, 1.8 km/s, 0.80 ps, 3.2%; branch 1 at q = (1/7, 1/3, 0), ×4, 20 cm⁻¹, 1.6 km/s, 0.44 ps, 3.2%; branch 7 at q = (2/7, 0, −1/3), ×2, 67 cm⁻¹, 1.4 km/s, 1.2 ps, 3.0%. The modes nearest Γ also stand for the longer waves that the mesh misses, so their shares, and those of the lowest frequencies, depend on the mesh. The four-phonon rates are sampled at random, so the lifetime and share of a mode that is scattered mostly that way can be far off.", "It would be 9% higher without four-phonon scattering, the same with one isotope of each element, and the same by relaxation times. Tunnelling between modes gives 99% of it, or 3.6 W/(m K), which is left out of the shares of the heat above. In grains of 100 nm, whose walls scatter every phonon, it is 3.59 W/(m K), or 100% as much. That includes 3.6 W/(m K) of tunnelling, which was calculated again with the walls' scattering added to the modes' widths. Of the heat in those grains, tunnelling aside, half is carried below 30 cm⁻¹ and nine tenths below 92, and the lowest three branches carry 74%. Tunnelling isn't calculated again for the mean values without four-phonon scattering and with one isotope of each element, but is held at 3.6 W/(m K).", "By the fitted force constants, the lowest optical mode at Γ is 46 cm⁻¹, with 50% of its kinetic energy on O (28% on O1 and 21% on O2), 27% on F and 21% on C; and the lowest mode of the waves that double the cell, at q = (0, 1/2, 0), is 28 cm⁻¹, moving the atoms mostly along c, with 46% of its kinetic energy on C (13% on C3 and 11% on C2), 27% on O (15% on O2 and 12% on O1) and 22% on F. Under 40 cm⁻¹ the fit can be off by tens of cm⁻¹, and can hide a weak instability. A mode can be low because its atoms are heavy, so these shares needn't show which atom is held most loosely.", "At 300 K its phonons are strongly damped. Heat then also shifts their frequencies, which is left out, and can change the value by a third or more. The widths and the four-phonon share may be too high, and the conductivity too low, since the crystal has stiff bonds, with phonons up to 3401 cm⁻¹, and where such bonds swing, as in a molecular ion, this method can overstate four-phonon scattering. Hydrogen's zero-point motion is large, and its effect on the force constants is left out. In our test, r²SCAN gave LiH 1.5 times its measured conductivity, and NaH 3 times a pressed pellet's.", "In its harmonic spectrum, by frozen waves, a mode at Γ or on the zone's boundary is too soft, beside the calculation's noise, to be sure of its frequency or that it's real.", "The remaining notes are on the crystal's structure and ground state.", "Its volume ends 8% smaller than in the measured structure from which it began. The calculation leaves out thermal and zero-point expansion."]}, "run_times": {"this_property": ["Drawing of randomly displaced supercells: 8 s on 4 vCPUs (AMD EPYC).", "r²SCAN+rVV10 single point, 74 runs: from 9 s (144 atoms, 3 k-points) to 43 s (240 atoms, 6 k-points) on 16 vCPUs (Intel Xeon), summing to 27 min.", "r²SCAN DFPT permittivity and Born charges with their ground state (48 atoms, 24 k-points, further k-points of its own for the field's response): 19 s on 16 vCPUs (Intel Xeon).", "phono3py and FourPhonon, phonon Boltzmann transport with three-phonon scattering and randomly sampled four-phonon processes, after a fit of force constants to given forces (48 atoms, 63 three-phonon q-points): 24 min on 16 vCPUs (AMD EPYC).", "Together these used 14 vCPU-hours."]}}